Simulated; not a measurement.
{"formula": "Cu2MgGaS4", "space_group": "I-42m", "property": "relaxed structure and formation energy", "method": {"name": "r²SCAN", "program": "dft", "known_error": "On compounds other than oxides and halides in our tests, it missed measured formation enthalpies by 0.06 eV per atom and volumes by 1.6% on average. Its competing phases and elements may have used any of our builds. Put on one zero, their energies agreed within 0.13 meV per atom in nine of ten, but about one magnetic run in fifty ended in another state."}, "notes": ["A learned potential took the relaxation's first steps, and DFT finished it. No distortion of lower symmetry was looked for, except any that an order of spins or orbitals brings, so the crystal may be unstable against one.", "The hull is built from a list of measured and predicted phases of these elements, in the same method. Most of those were relaxed by a learned potential and then loosely by DFT, which in a few left the potential's cell as it was.", "In our tests the cohesive energies of 22 transition metals missed by 0.4 eV per atom on average, and a compound carries its elements' errors in proportion.", "The states at the Fermi level are averaged over about 0.1 eV.", "The formation energy is relative to fcc Cu, hcp Mg, α-Ga and orthorhombic S₈.", "Our list of phases has no other structure of this formula, so none was compared."], "caution": "Some of these results are doubtful; see the notes after them.", "values": {"formation_energy_eV_per_atom": -0.812, "energy_above_hull_meV_per_atom": 46, "cohesive_energy_eV_per_atom": 3.83, "band_gap_eV": 0.0, "states_at_fermi_level_per_eV_per_atom": 0.62, "unenhanced_sommerfeld_coefficient_mJ_per_K2_per_mol_of_atoms": 1.47, "density_g_per_cm3": 3.75, "volume_Å3_per_atom": 19.31, "magnetic_order": "ferromagnetic", "kind_of_order_is_decided_in_this_method": false, "net_moment_μB_per_formula_unit": 0.62, "dimensions_of_bonding": 3, "is_polar": false, "nearest_neighbours_Å": {"Cu–S": 2.29, "Ga–S": 2.29, "Mg–S": 2.43}, "neighbours": {"Cu": "4 S at 2.29 Å [CuS₄ tetrahedron]", "Mg": "4 S at 2.43 Å [MgS₄ tetrahedron]", "Ga": "4 S at 2.29 Å [GaS₄ tetrahedron, angles 105 to 112°]", "S": "1 Ga at 2.29 Å, 2 Cu at 2.29 Å and 1 Mg at 2.43 Å"}, "shortest_distances_of_other_pairs_Å": {"Cu–Mg": 3.79, "Cu–Ga": 3.79, "Cu–Cu": 3.81, "Mg–Ga": 3.81}, "lowest_mixture_of_other_formulas": [{"formula": "Cu2GaS3", "space_group": "Cc", "share_of_atoms": 0.75, "formation_energy_eV_per_atom": -0.585, "structure_is_from": "Alexandria"}, {"formula": "MgS", "space_group": "Fm-3m", "share_of_atoms": 0.25, "formation_energy_eV_per_atom": -1.677, "structure_is_from": "the Materials Project"}], "energy_above_that_mixture_meV_per_atom": 46}, "structure": {"cell": {"a": 5.381, "c": 10.672}, "sites": [["Cu", "4d", 0, 0.5, 0.25], ["Mg", "2a", 0, 0, 0], ["Ga", "2b", 0, 0, 0.5], ["S", "8i", 0.2379, 0.2379, 0.3692]], "relaxed_in": "r²SCAN", "before_relaxation": {"source": "a calculated one from the Alexandria database", "space_group": "I-42m", "cell": {"a": 5.421, "c": 10.776}, "sites": [["Cu", "4d", 0, 0.5, 0.25], ["Mg", "2a", 0, 0, 0], ["Ga", "2b", 0, 0, 0.5], ["S", "8i", 0.2384, 0.2384, 0.369]]}}, "notes_on_the_results": {"notes": ["Another state ties with parallel spins, which are shown by convention.", "Through its 4 S, Cu shares corners with 4 Cu (Cu–S–Cu 112°), 4 Mg and 4 Ga. Through its 4 S, Mg shares corners with 8 Cu and 4 Ga. Through its 4 S, Ga shares corners with 8 Cu and 4 Mg.", "The magnetic order is undecided, since the lowest states are too close to rank with confidence. DFT often gives a metal weak moments that the real one lacks, so this one's may not be real."]}, "run_times": {"relaxation_and_ground_state": ["The learned potential PET-MAD, first guess at the structure, which DFT may not use (8 atoms): 16 s on 4 vCPUs (AMD EPYC).", "r²SCAN single point, 16 runs: from 7 s (8 atoms, 200 k-points, light settings) to 43 s (8 atoms, 600 k-points, spin-polarised) on 4 vCPUs (AMD EPYC), summing to 5.0 min.", "r²SCAN single point, 4 runs (16 atoms, spin-polarised): from 11 s (128 k-points, light settings) to 17 s (300 k-points) on 16 vCPUs (AMD EPYC), summing to 56 s.", "r²SCAN relaxation, 2 runs (8 atoms, 245 k-points, spin-polarised, 5 steps): 13 s each on 16 vCPUs (AMD EPYC).", "r²SCAN single point with band energies (8 atoms, 600 k-points, bands at 153 k-points, spin-polarised): 20 s on 16 vCPUs (AMD EPYC).", "r²SCAN single point with band energies (8 atoms, 600 k-points, bands at 3 k-points, spin-polarised): 56 s on 4 vCPUs (AMD EPYC).", "Together these used 52 vCPU-minutes."]}}